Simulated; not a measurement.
{"formula": "KMnSe2", "space_group": "P-1", "property": "relaxed structure and formation energy", "method": {"name": "r²SCAN+rVV10", "program": "dft"}, "notes": ["The hull is built from a list of measured and predicted phases of these elements, in the same method. Most of those were relaxed by a learned potential and then loosely by DFT, which in a few left the potential's cell as it was.", "In our tests the cohesive energies of 22 transition metals missed by 0.4 eV per atom on average, and a compound carries its elements' errors in proportion.", "A label such as Se1 counts that element's sites, in the structure's order.", "The formation energy is relative to bcc K, antiferromagnetic δ-Mn (lower in r²SCAN+rVV10 than its usual form) and trigonal Se.", "Its gap is called direct or indirect in the zone of the magnetic cell, which is twice as large as the crystal's primitive cell and folds its bands.", "Without a U, the gap in r²SCAN+rVV10 of a compound with moments on an open d shell can be several times too narrow.", "r²SCAN+rVV10 can choose the wrong magnetic order, or give one to a crystal that really has none."], "structure": {"cell": {"a": 6.135, "b": 6.511, "c": 6.685, "alpha": 102.49, "beta": 105.44, "gamma": 109.48}, "sites": [["K", "2i", 0.2111, 0.3791, 0.1778], ["Mn", "2i", 0.2466, 0.9879, 0.5129], ["Se", "2i", 0.1649, 0.315, 0.6599], ["Se", "2i", 0.37, 0.9251, 0.2015]], "relaxed_in": "r²SCAN+rVV10", "before_relaxation": {"source": "a guess, made by putting other elements into another crystal's structure, and relaxing or resizing it with learned potentials", "space_group": "C2/c", "cell": {"a": 7.559, "b": 11.574, "c": 6.069, "beta": 113.91}, "sites": [["K", "4e", 0, 0.1407, 0.25], ["Mn", "4e", 0, 0.5074, 0.25], ["Se", "8f", 0.2056, 0.3917, 0.1143]]}}, "values": {"formation_energy_eV_per_atom": -1.002, "energy_above_hull_meV_per_atom": 84, "cohesive_energy_eV_per_atom": 3.45, "band_gap_eV": 0.37, "gap_is_direct": false, "least_direct_gap_eV": 0.54, "density_g_per_cm3": 3.66, "volume_Å3_per_atom": 28.57, "magnetic_order": "antiferromagnetic", "kind_of_order_is_decided_in_this_method": true, "net_moment_μB_per_formula_unit": 0.0, "dimensions_of_bonding": 3, "is_polar": false, "nearest_neighbours_Å": {"Mn–Se": 2.4, "K–Se": 3.31}, "neighbours": {"K": "7 Se at 3.31 to 3.73 Å", "Mn": "4 Se (3 at 2.40 and 1 at 2.41 Å) and 2 Mn at 3.04 and 3.11 Å [MnSe₄, with angles of 97 to 138°]", "Se1": "2 Mn at 2.40 and 2.41 Å (79° apart) and 4 K at 3.32 to 3.73 Å", "Se2": "2 Mn at 2.40 Å (81° apart) and 3 K (1 at 3.31, 1 at 3.37 and 1 at 3.43 Å)"}, "shortest_distances_of_other_pairs_Å": {"K–Mn": 3.76, "K–K": 3.99}, "lowest_mixture_of_other_formulas": [{"formula": "K2Mn3Se4", "space_group": "Ibam", "share_of_atoms": 0.675, "formation_energy_eV_per_atom": -1.179, "structure_is_by_analogy": true}, {"formula": "K2Se3", "space_group": "Cmc2_1", "share_of_atoms": 0.25, "formation_energy_eV_per_atom": -0.957, "structure_is_from": "the Materials Project"}, {"formula": "MnSe2", "space_group": "P-3m1", "share_of_atoms": 0.075, "formation_energy_eV_per_atom": -0.685, "structure_is_by_analogy": true}], "energy_above_that_mixture_meV_per_atom": 84}, "notes_on_the_results": {"notes": ["DFT reaches this structure both by itself and after a learned potential has taken the relaxation's first steps. No distortion of lower symmetry was looked for, except any that an order of spins or orbitals brings, so the crystal may be unstable against one.", "The crystal's relaxation began in space group C2/c with 8 atoms in the primitive cell, and didn't keep that symmetry.", "Through its 4 Se, Mn shares edges with 2 Mn. That count leaves out K.", "The MnSe₂ in the mixture lies 50 meV per atom below a measured form, which is in space group Pa-3 (COD 1010097).", "Another structure of this formula, one from the Materials Project in space group I-4m2, lies 29 meV per atom above the crystal."], "on_the_method": {"known_error": "On compounds with a large volume per atom in our tests, it missed measured formation enthalpies by 0.06 eV per atom and volumes by 1.7% on average. Its competing phases and elements may have used any of our builds. Put on one zero, their energies agreed within 0.13 meV per atom in nine of ten, but about one magnetic run in fifty ended in another state."}}, "run_times": {"relaxation_and_ground_state": ["The learned potential PET-OMat, first guess at the structure, which DFT may not use (8 atoms): 13 s on 4 vCPUs (AMD EPYC).", "r²SCAN+rVV10 single point, 2 runs (8 atoms, spin-polarised): 15 s (36 k-points) and 19 s (54 k-points) on 4 vCPUs.", "r²SCAN+rVV10 single point, 36 runs (spin-polarised): from 6 s (8 atoms, 252 k-points, light settings) to 81 s (16 atoms, 224 k-points) on 16 vCPUs, summing to 13 min.", "r²SCAN+rVV10 relaxation, 13 runs (spin-polarised): from 7 s (8 atoms, 80 k-points, 5 steps) to 4.0 min (16 atoms, 100 k-points, 9 steps) on 16 vCPUs, summing to 13 min.", "r²SCAN+rVV10 single point with band energies, 3 runs (16 atoms, 240 k-points, spin-polarised): from 62 s (bands at 113 k-points) to 90 s (bands at 170 k-points) on 16 vCPUs, summing to 3.6 min.", "Together these used 8.0 vCPU-hours."]}}